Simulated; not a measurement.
{"formula": "Zn3(VO)2(PO4)4", "space_group": "Fmm2", "property": "spin–orbit splittings at the band edges", "method": {"name": "r²SCAN with spin–orbit coupling", "program": "dft", "known_error": "In our tests on 11 semiconductors with no atom heavier than tellurium, r²SCAN's split-off energies were typically 5% under the measured ones (in Carrier and Wei, arXiv:cond-mat/0403409), while its gaps are usually too narrow, and its spin splittings have had only one test against measurement (Sakano et al., arXiv:1205.3005)."}, "notes": ["The bands, and so the gap, were made self-consistent with spin–orbit coupling, with no atom moved.", "Coordinates of k are in the reciprocal axes of the conventional cell.", "The remaining notes are on the crystal's structure and ground state.", "The gap in r²SCAN is typically 20 to 30% too narrow, by our tests."], "structure": {"cell": {"a": 12.156, "b": 12.318, "c": 9.282}, "sites": [["Zn", "4a", 0, 0, 0], ["Zn", "8c", 0, 0.119, 0.3936], ["V", "8b", 0.25, 0.25, 0.2121], ["P", "8c", 0, 0.1889, 0.7412], ["P", "8d", 0.1953, 0, 0.2383], ["O", "8b", 0.25, 0.25, 0.0437], ["O", "8c", 0, 0.1161, 0.8673], ["O", "8c", 0, 0.1416, 0.5935], ["O", "8d", 0.1109, 0, 0.3637], ["O", "8d", 0.1398, 0, 0.0939], ["O", "16e", 0.0985, 0.2274, 0.2623], ["O", "16e", 0.2318, 0.1027, 0.7586]], "relaxed_in": "r²SCAN", "starting_structure": "a calculated one from the Alexandria database"}, "values": {"r²SCAN_gap_without_the_coupling_eV": 1.73, "r²SCAN_gap_with_the_coupling_eV": 1.73, "valence_top_at": "Γ", "conduction_bottom_at": "zone-boundary point k = (0, 0, 1)", "valence_spin_splitting_meV": 0, "valence_spin_splitting_coefficient_α_eV_Å": "under 0.05", "conduction_spin_splitting_meV": 0, "conduction_spin_splitting_coefficient_α_eV_Å": "under 0.05"}, "ground_state": {"method": "r²SCAN", "program": "dft", "energy_above_hull_meV_per_atom": 48, "magnetic_order": "none"}, "notes_on_the_results": {"notes": ["Without the coupling, neither edge is a threefold level that lies clear of the other bands, so no split-off energy is given.", "Spins at the valence edge: the band's two branches lie within 1 meV of each other. Near Γ they have no splitting that is linear in k, or one with a coefficient under 0.05 eV Å. The fit gives about 0.011, which is too small to be resolved here.", "Spins at the conduction edge: the band's two branches lie within 1 meV of each other. Near the zone-boundary point k = (0, 0, 1) they have no splitting that is linear in k, or one with a coefficient under 0.05 eV Å."]}, "run_times": {"this_property": ["r²SCAN+SOC single point with band energies (27 atoms, 3×3×3 k-mesh, with a search for the band edges over many further k-points): 73 s on 16 vCPUs (AMD EPYC)."]}}